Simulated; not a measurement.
{"formula": "KTlTiF6", "space_group": "P312", "property": "spin–orbit splittings at the band edges", "method": {"name": "r²SCAN with spin–orbit coupling", "program": "dft", "known_error": "In our tests on 11 semiconductors with no atom heavier than tellurium, r²SCAN's split-off energies were typically 5% under the measured ones (in Carrier and Wei, arXiv:cond-mat/0403409), while its gaps are usually too narrow, and its spin splittings have had only one test against measurement (Sakano et al., arXiv:1205.3005)."}, "notes": ["The bands, and so the gap, were made self-consistent with spin–orbit coupling, with no atom moved.", "Coordinates of k are in the reciprocal axes of the conventional cell.", "The remaining notes are on the crystal's structure and ground state.", "The gap of a halide in r²SCAN is typically 25 to 35% too narrow, by our tests."], "structure": {"cell": {"a": 6.212, "c": 5.147}, "sites": [["K", "1a", 0, 0, 0], ["Tl", "1d", "1/3", "2/3", 0.5], ["Ti", "1e", "2/3", "1/3", 0], ["F", "6l", 0.4173, 0.0842, 0.7936]], "relaxed_in": "r²SCAN", "starting_structure": "a calculated one from the Alexandria database"}, "values": {"r²SCAN_gap_without_the_coupling_eV": 4.22, "r²SCAN_gap_with_the_coupling_eV": 4.19, "valence_top_at": "A", "conduction_bottom_at": "near k = (0.44, 0.12, 0.46)", "valence_spin_splitting_meV": 0, "valence_spin_splitting_coefficient_α_eV_Å": "under 0.05", "conduction_spin_splitting_meV": 13, "conduction_spin_splitting_coefficient_α_eV_Å": "under 0.05"}, "ground_state": {"method": "r²SCAN", "program": "dft", "energy_above_hull_meV_per_atom": 50, "magnetic_order": "none"}, "notes_on_the_results": {"notes": ["Without the coupling, the conduction edge at L has three levels within 134 meV. With it, the second pair of levels there lies 117 meV higher than the first, and the third 156 meV higher. The closest fit to one threefold level has a split-off energy of 65 meV. That doesn't count as a value, since unrelated levels can fit an energy so far under their spread by chance.", "Without the coupling, the valence edge isn't a threefold level that lies clear of the other bands, so it gets no split-off energy.", "Spins at the valence edge: the band's two branches lie within 1 meV of each other. Near A they have no splitting that is linear in k, or one with a coefficient under 0.05 eV Å.", "Spins at the conduction edge: the band's two branches lie 13 meV apart. The edge lies 0.136 Å⁻¹ from L, where time reversal makes them meet, and 2.0 meV lower than the band there. Near L they have no splitting that is linear in k, or one with a coefficient under 0.05 eV Å. The fit gives about 0.047, which is too small to be resolved here."]}, "run_times": {"this_property": ["r²SCAN+SOC single point with band energies (9 atoms, 80 k-points, with a search for the band edges over many further k-points): 22 s on 16 vCPUs (Intel Xeon)."]}}